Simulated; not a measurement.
{"film": "amorphous In–Ga–Zn oxide (In:Ga:Zn = 1:1:4)", "defect": "an added water molecule", "series": "Water molecules in amorphous In–Ga–Zn oxide (In:Ga:Zn = 1:1:4), from site to site", "method": "Plane-wave PAW DFT in our DFT code, at the one k-point (¼, ¼, ¼) and at the film's own fixed lattice. r²SCAN found the structures, with the middle of a smooth cutoff at 330 eV in the searches and then at 540 eV. HSE06, DD-PBE0 and HISS are single points at those structures, at 510 eV. DD-PBE0 has 1/ε∞ = 0.272 of exact exchange, by the film's calculated ε∞, and HISS is a double range-separated hybrid. An even number of electrons was relaxed without spin, and then tested for a lower magnetic state in r²SCAN, but not in the hybrids. \"HSE06, relaxed\" is no single point, but has each structure converged again in HSE06. At each charge DFT relaxed starting structures about the site. Where a first round of those gave a form of the wanted sort, with an even number of electrons, a learned potential proposed more. The lowest form of that sort was taken, which needn't be the lowest in the cell. Where hops were searched, it then settled, step by step, into any lower minimum that it reaches with its charge kept, either over less than 0.2 eV or, if that minimum is no hop away, by a way no higher than its lowest hop. The film wasn't annealed about it. Only the neutral molecule was searched, whole or split into two hydroxyls. For those, each H in turn was also tried on every O within 6 Å of the chosen one, so they needn't be neighbours. The first starts lay within about 3.5 Å of the chosen O, and were followed wherever they relaxed to. No dispersion correction was added, which would lower a molecule's energy in the film. Its turning and rattling are treated as harmonic vibrations, which is crude in a wide void. A formation energy counts from the free molecule at rest. The edges are from a 2×2×2 mesh through Γ. Electrons that spread over more than a quarter of the atoms are the band's, and give no value. Atoms' charges and spins, lengths and harmonic wavenumbers are r²SCAN's, the last with all but the defect's own atoms held. A free energy adds the ideal gases, those atoms' modes and an O₂'s spin states, less the chosen O's three modes for each O of the film that those atoms include or replace, and no other change in the film's vibrations or edges. To see whether the glass itself had relaxed, each of r²SCAN's forms was undone and relaxed, which can miss a gain. A form one hop away wasn't, and may include one. It's the end of a hop that was recorded, and others may end lower. In, Ga and Zn count as bonded to O, F or N within 2.65, 2.35 and 2.5 Å, and to Cl within 0.35 more. Two anions are bonded within 2.1 Å, or 2.3 with Cl. A metal's count of O leaves out an added O₂. Its bond to O is broken or made if it passes that length by 0.15 Å on both sides. Coordinates are in Å from the middle of the defect's anions, or from the O that has most of a lone hole, as are a form's distances to the chosen site and to other forms. The film's change leaves out any atom that is added or taken out, with its bonds.", "film's_making": "The film is modelled by 6 cubic, periodic and stoichiometric cells of 156 atoms, with no surface and no hydrogen of their own. A learned potential cooled each from a melt, at 10 K/ps from 1,900 to 700 K, at no pressure. 2 more of this film's cells were dropped for beginning to crystallise. r²SCAN relaxed the cells to zero pressure, though a cube keeps a shear stress of about 1 GPa, and aged them: it put a vacancy (neutral, and +2) or a proton at each O, or a hydride beside each metal atom, relaxed, undid that and relaxed again, and kept any form that was over 0.04 eV lower with no O–O or metal–metal bond. A wider search can still find lower ones. A sputtered or ALD film isn't made so, and its structure may differ.", "known_errors": "At 30 sites of ten such defects in three compositions, r²SCAN's search was repeated with up to twice the starts and other random shakes. Of their 55 forms, 51 kept their energy within 0.05 eV. The other four differed by 0.3 to 0.5 eV (20 to 35% of r²SCAN's mean gap), two each way, so a search can miss a lower form. In cells four times as large, relaxed again in r²SCAN at the lower cutoff and with no new search, 55 formation energies moved by 0.13 eV, and 39 levels by 0.12 (root mean squares; both about 9% of that gap). Those of charged added O, of two holes and of two trapped electrons moved by up to 0.5. At the same structures, 16 r²SCAN levels differed in VASP by 0.04 eV, and 47 formation energies by 0.08 (root mean squares; 3 and 6% of that gap).", "lab_check": "No energy or level of this defect in an amorphous film was compared with a measurement, so those and their trends with composition are unchecked. In crystals, the enthalpies of making Zn(OH)₂, GaOOH and In(OH)₃ from their metals' oxides and water vapour were compared with measured ones, at 298 K and with r²SCAN's harmonic modes. HSE06's were 20% off (0.14 eV for each H₂O; a root mean square), within our bar of 0.2 eV, DD-PBE0's 19%, HISS's 18% and r²SCAN's 6%. HSE06's changes between metals were off by 97% of the measured changes (0.2 eV), which misses our bar of 50%, mostly as it binds GaOOH's water too weakly. The other hybrids' were about as far off, and r²SCAN's by 25%.", "cell": {"atoms": "In12 Ga12 Zn48 O84", "side_Å": 12.55, "film's_density_g/cm³": 5.7}, "site": "cell 5, site 94, an O that was chosen beside its cell's widest void", "cell's_gap_eV": {"r²SCAN": 1.16, "HSE06": 2.33, "DD-PBE0": 3.24, "HISS": 3.21, "HSE06, relaxed": 2.36}, "charges": [{"charge": "0", "starting_structures": "169", "it_is": "two hydroxyls", "its_anions": [{"atom": "O", "its_metals_(and_how_many_O_each_has)": "In at 2.12 Å (5 O), In at 2.23 Å (6 O)", "Bader_charge_e": -1.3}, {"atom": "O", "its_metals_(and_how_many_O_each_has)": "Zn at 1.97 Å (4 O), In at 2.20 Å (6 O), Zn at 2.43 Å (5 O)", "Bader_charge_e": -1.24}], "hydrogen": [{"nearest_O_Å": 0.965, "next_O_Å": 2.67, "between_those_O_Å": 2.95, "nearest_O's_metals": "Zn at 1.97 Å (4 O), In at 2.20 Å (6 O), Zn at 2.43 Å (5 O)", "other_H_Å": 7.168, "Bader_charge_e": 0.56}, {"nearest_O_Å": 0.99, "next_O_Å": 1.71, "between_those_O_Å": 2.65, "nearest_O's_metals": "In at 2.12 Å (5 O), In at 2.23 Å (6 O)", "other_H_Å": 7.168, "Bader_charge_e": 0.6}], "from_the_chosen_site_Å": 2.74, "film's_change": {"furthest_move": "Ga by 1.12 Å", "move_over_0.5_Å": "1 Ga, 2 Zn and 4 O", "bonds_broken": "1 In–O, 1 Ga–O and 3 Zn–O", "bonds_made": "1 Ga–O and 4 Zn–O"}, "its_own_atoms'_wavenumbers_cm⁻¹": [3762, 3199, 1131, 861, 835, 535, 471, 455, 341, 290, 243, 217], "formation_energy_eV": {"r²SCAN": -1.47, "HSE06": -1.2, "DD-PBE0": -1.25, "HISS": -1.44, "HSE06, relaxed": -1.2}, "to_add_for_a_free_energy_eV": {"against": "0.01 bar of H₂O"}, "lowest_form_of_the_other_sort": {"it_is": "a whole molecule", "its_anions": [{"atom": "O", "its_metals_(and_how_many_O_each_has)": "Zn at 2.06 Å (4 O)", "Bader_charge_e": -1.26}], "hydrogen": [{"nearest_O_Å": 0.976, "next_O_Å": 2.11, "between_those_O_Å": 2.98, "nearest_O's_metals": "Zn at 2.06 Å (4 O)", "other_H_Å": 1.582, "Bader_charge_e": 0.6}, {"nearest_O_Å": 1.033, "next_O_Å": 1.51, "between_those_O_Å": 2.55, "nearest_O's_metals": "Zn at 2.06 Å (4 O)", "other_H_Å": 1.582, "Bader_charge_e": 0.63}], "from_the_chosen_site_Å": 3.05, "film's_change": {"furthest_move": "Zn by 0.73 Å", "move_over_0.5_Å": "2 Zn", "bonds_broken": "1 Zn–O", "bonds_made": "1 Zn–O"}, "atoms_within_3.5_Å_xyz": "O 0.00 0.00 0.00; H 0.95 -0.18 -0.14; H -0.03 0.42 0.95; Zn -0.67 1.47 -1.29; O -0.13 1.06 2.31; O 2.46 -1.64 -0.39; Zn 1.06 -2.43 -1.46; O -0.32 -1.66 -2.60; O 0.65 1.52 -2.65; O 2.79 0.30 1.39; O -2.27 0.71 -2.07; O -0.30 3.14 -0.43; Zn -0.73 -0.68 3.06; O 0.94 -2.05 2.33; Ga 2.56 -1.56 1.47; Zn -0.42 -3.14 1.26; Zn 1.75 1.03 2.79; O -3.45 -0.48 -0.05; In -0.79 3.02 1.57", "its_own_atoms'_wavenumbers_cm⁻¹": [3554, 2436, 1652, 1159, 814, 606, 361, 246, 155], "formation_energy_eV": {"r²SCAN": -0.95, "HSE06": -0.63, "DD-PBE0": -0.64, "HISS": -0.67, "HSE06, relaxed": -0.64}, "to_add_for_a_free_energy_eV": {"against": "0.01 bar of H₂O", "100 °C": 0.82}}}], "two_hydroxyls_over_the_whole_molecule_eV": {"r²SCAN": -0.52, "HSE06": -0.57, "DD-PBE0": -0.61, "HISS": -0.77, "HSE06, relaxed": -0.57}, "notes": ["At charge 0, the film doesn't go back once the defect is undone, but in r²SCAN stays 0.39 eV over where it began."], "note_on_the_runs": "A run of rough relaxations has up to four, with the time of all and the steps of the longest.", "run_times": ["rough r²SCAN relaxations of a search, in our DFT code, 46 runs (156 to 159 atoms): 69 to 1,839 s each on 4 vCPUs (AMD EPYC, Intel Xeon).", "relaxations with a learned potential, and not DFT (159 atoms): 4 s on one shared H100.", "r²SCAN relaxation and single point, in our DFT code, 3 runs (156 to 159 atoms): 146 to 631 s each on 8 vCPUs (AMD EPYC, Intel Xeon).", "single points in HSE06, DD-PBE0, HISS, with the search for lower states, in our DFT code, 2 runs (159 atoms): 39 to 40 s each on one H100.", "HSE06 relaxation and single point, in our DFT code, 2 runs (159 atoms): 26 to 38 s each on one H100.", "r²SCAN force constants by finite differences, in our DFT code, 3 runs (156 to 159 atoms): 184 to 937 s each on 8 vCPUs (AMD EPYC, Intel Xeon).", "the molecule H₂O in each method, with its modes, in our DFT code (3 atoms): 414 s on 8 vCPUs (Intel Xeon).", "rough r²SCAN relaxations of a search, in our DFT code (156 atoms): 44 s on 8 vCPUs (AMD EPYC).", "r²SCAN relaxation and single point, in our DFT code (156 atoms): 14 s on one H200.", "single points in HSE06, DD-PBE0, HISS, with the search for lower states, in our DFT code (156 atoms): 47 s on one H200.", "HSE06 relaxation and single point, in our DFT code (156 atoms): 18 s on one H200.", "single points in r²SCAN, HSE06, DD-PBE0, HISS, with the search for lower states, in our DFT code (156 atoms): 105 s on one H200.", "single points in HSE06, with the search for lower states, in our DFT code (156 atoms): 33 s on one H200."]}